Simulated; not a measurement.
{"formula": "LuYO3", "space_group": "P6_3/mmc", "property": "infrared spectrum", "method": {"name": "r²SCAN, from the harmonic vibrations at Γ and the Born charges", "program": "dft", "known_error": "In our tests of r²SCAN on 200 measured infrared and Raman lines of 41 crystals, half of the frequencies were within 1.6% and nine in ten within 7%, soft ones worst, but no intensity was compared with a measurement."}, "notes": ["By symmetry, the optical modes are A1g + E1g + 3E2g, seen in Raman spectra alone; 3A2u + 3E1u, seen in infrared spectra alone; and 3B1g + 2B2u + 2E2u, seen in neither.", "Only a few kinds of bond are examined in naming a mode's motion, so it may also stretch others.", "The lines are at their harmonic, transverse frequencies. Stability away from Γ wasn't calculated. Intensities are areas, averaged over directions and for a mole of the formula as it's written. A relative one has the largest as 100, and is null where symmetry forbids the line. Brackets give the direction of the field that is absorbed. Only the main shares of the kinetic energy are given.", "The remaining notes are on the crystal's structure and ground state.", "The gap in r²SCAN is typically 20 to 30% too narrow, by our tests."], "caution": "The crystal's structure or ground state is in some doubt; see the notes after the results.", "values": {"infrared_active_lines": 6, "strongest_line_cm-1": 262, "its_intensity_km_per_mol": 1871, "total_intensity_km_per_mol": 3946, "highest_polar_longitudinal_frequency_cm-1": 653, "lines": [{"frequency_cm-1": 59, "symmetry": "E2g", "relative_intensity": null, "raman_active": true, "kinetic_energy": "Lu 93%"}, {"frequency_cm-1": 75, "symmetry": "A2u (∥ c)", "relative_intensity": 22, "raman_active": false, "kinetic_energy": "O 56%, Y 41%"}, {"frequency_cm-1": 82, "symmetry": "E2u", "relative_intensity": null, "raman_active": false, "kinetic_energy": "Y 85%"}, {"frequency_cm-1": 93, "symmetry": "E1u (⊥ c)", "relative_intensity": 0, "raman_active": false, "kinetic_energy": "Y 54%, Lu 36%"}, {"frequency_cm-1": 97, "symmetry": "B1g", "relative_intensity": null, "raman_active": false, "kinetic_energy": "Lu 80%, O 20%"}, {"frequency_cm-1": 165, "symmetry": "B2u", "relative_intensity": null, "raman_active": false, "kinetic_energy": "Y 92%"}, {"frequency_cm-1": 247, "symmetry": "A2u (∥ c)", "relative_intensity": 20, "raman_active": false, "kinetic_energy": "Lu 41%, O 37%, Y 22%"}, {"frequency_cm-1": 262, "symmetry": "E1u (⊥ c)", "relative_intensity": 100, "raman_active": false, "kinetic_energy": "O 82%, Y 17%"}, {"frequency_cm-1": 271, "symmetry": "E2u", "relative_intensity": null, "raman_active": false, "kinetic_energy": "O 85%"}, {"frequency_cm-1": 316, "symmetry": "B1g", "relative_intensity": null, "raman_active": false, "kinetic_energy": "O 85%"}, {"frequency_cm-1": 372, "symmetry": "E2g", "relative_intensity": null, "raman_active": true, "kinetic_energy": "O 100%"}, {"frequency_cm-1": 379, "symmetry": "E1g", "relative_intensity": null, "raman_active": true, "kinetic_energy": "O 100%"}, {"frequency_cm-1": 437, "symmetry": "A2u (∥ c)", "relative_intensity": 29, "raman_active": false, "kinetic_energy": "O 92%", "motion": "stretches Lu–O"}, {"frequency_cm-1": 549, "symmetry": "E1u (⊥ c)", "relative_intensity": 40, "raman_active": false, "kinetic_energy": "O 93%", "motion": "stretches Lu–O"}, {"frequency_cm-1": 549, "symmetry": "E2g", "relative_intensity": null, "raman_active": true, "kinetic_energy": "O 93%", "motion": "stretches Lu–O"}, {"frequency_cm-1": 601, "symmetry": "B1g", "relative_intensity": null, "raman_active": false, "kinetic_energy": "O 95%", "motion": "stretches Lu–O"}, {"frequency_cm-1": 605, "symmetry": "A1g", "relative_intensity": null, "raman_active": true, "kinetic_energy": "O 100%", "motion": "stretches Lu–O"}, {"frequency_cm-1": 611, "symmetry": "B2u", "relative_intensity": null, "raman_active": false, "kinetic_energy": "O 92%", "motion": "stretches Lu–O"}]}, "structure": {"cell": {"a": 3.648, "c": 12.694}, "sites": [["Lu", "2c", "1/3", "2/3", 0.25], ["Y", "2a", 0, 0, 0], ["O", "2b", 0, 0, 0.25], ["O", "4f", "1/3", "2/3", 0.0782]], "relaxed_in": "r²SCAN", "starting_structure": "a calculated one from the Materials Project"}, "ground_state": {"method": "r²SCAN", "program": "dft", "energy_above_hull_meV_per_atom": 75, "magnetic_order": "none"}, "notes_on_the_results": {"notes": ["The Born charges, as means over directions and each element's atoms, are 3.43 for Lu, 3.82 for Y and −2.42 for O. A line's dipole needn't follow from the mean Born charges, since their principal values run from −2.79 to −1.66 for O.", "The remaining notes are on the crystal's structure and ground state.", "Another structure of this formula, one built by analogy with a form of TmYO₃, in space group C2, lies 73 meV per atom below the crystal."]}, "run_times": {"this_property": ["r²SCAN DFPT Γ-point phonons, permittivity and Born charges with their ground state (10 atoms, 98 k-points, further k-points of its own for the field's response): 37 s on 4 vCPUs (AMD EPYC)."]}}